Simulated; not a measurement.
{"formula": "BiCuOSe", "space_group": "P4/nmm", "property": "the elastic constants, and the bulk, shear and Young's moduli", "method": {"name": "small strains, starting from the crystal as relaxed in AM05", "program": "VASP 6.6.1", "run_in": "AM05", "as_run": ["VASP strained the relaxed crystal, in AM05."], "in_general": "The cell is strained slightly along each independent direction, its atoms are relaxed, and the elastic constants are read from the stresses, in the ground state's own method and magnetic order. The moduli are Hill's means for a dense polycrystal at 0 K. They say how a perfect crystal gives at first, and nothing of when it yields or breaks. Our DFT code, VASP or ABINIT gives the forces and stresses, and our own scripts fit the constants to them. Outside our DFT code they also relax the atoms, and they correct VASP's stress for its cutoff."}, "notes": ["VASP strained the relaxed crystal, in AM05."], "values": {"bulk_modulus_in_GPa": 84, "shear_modulus_in_GPa": 34, "Young's_modulus_in_GPa": 91}, "structure": {"origin_choice": 2, "cell": {"a": 3.899, "c": 8.915}, "sites": [["Bi", "2c", 0.25, 0.25, 0.3583], ["Cu", "2a", 0.75, 0.25, 0], ["O", "2b", 0.75, 0.25, 0.5], ["Se", "2c", 0.25, 0.25, 0.8275]], "relaxed_in": "AM05", "starting_structure": "a calculated one from the Materials Project"}, "notes_on_the_results": {"notes": ["Elastic constants in GPa (atoms relaxed under strains of about 1%, x along a and y in the plane of a and b): C₁₁ = 150, C₁₂ = 67.3, C₁₃ = 61.3, C₃₃ = 96.9, C₄₄ = 31.3, C₆₆ = 44.9.", "A polycrystal, by Hill's mean: bulk modulus 83.9 GPa, shear modulus 34.4 GPa, Young's modulus 90.9 GPa, Poisson's ratio 0.32."]}, "run_times": {"this_calculation": ["The learned potential PET-OMat, finite-difference Hessian to precondition DFT's relaxation, 4 runs (8 atoms): 10 to 11 s each on 4 vCPUs (Intel Xeon), summing to 43 s.", "VASP, AM05 relaxation in a fixed cell for the elastic constants, 4 runs (8 atoms, 2,312 k-points): from 8.3 min (3 steps) to 84 min (4 steps) on 16 vCPUs (AMD EPYC), summing to 2.4 h.", "Together these used 39 vCPU-hours."]}}